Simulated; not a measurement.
{"formula": "CoTi(PO4)2", "space_group": "P1", "property": "band gap", "method": {"name": "HSE06, without phonons or spin–orbit coupling", "program": "dft", "known_error": "In our tests on 44 magnetic insulators of 3d metals, HSE06 missed the measured gap, mostly an edge of absorption, by 0.7 eV on average, and was usually too wide."}, "notes": ["The least direct gap is taken within one spin.", "Coordinates of k are in the reciprocal axes of the conventional cell.", "The remaining notes are on the crystal's structure and ground state.", "r²SCAN+U can choose the wrong magnetic order, or give one to a crystal that really has none.", "With a U, an order of the d orbitals can distort a crystal far more than it really does."], "caution": "The crystal's structure or ground state is in some doubt; see the notes after the results.", "structure": {"cell": {"a": 8.444, "b": 8.447, "c": 8.456, "alpha": 60.84, "beta": 60.92, "gamma": 60.99}, "sites": [["Co", "1a", 0, 0, 0], ["Co", "1a", 0.1379, 0.1357, 0.1435], ["Co", "1a", 0.4976, 0.4983, 0.5022], ["Ti", "1a", 0.352, 0.3504, 0.3541], ["Ti", "1a", 0.6425, 0.6416, 0.6455], ["Ti", "1a", 0.8555, 0.8529, 0.8571], ["P", "1a", 0.0437, 0.7431, 0.457], ["P", "1a", 0.2446, 0.5403, 0.953], ["P", "1a", 0.4551, 0.0416, 0.7476], ["P", "1a", 0.542, 0.9498, 0.2463], ["P", "1a", 0.7444, 0.4529, 0.0467], ["P", "1a", 0.9494, 0.2437, 0.5439], ["O", "1a", 0.0431, 0.8989, 0.2655], ["O", "1a", 0.0847, 0.7391, 0.9443], ["O", "1a", 0.1153, 0.309, 0.4958], ["O", "1a", 0.1854, 0.3874, 0.9809], ["O", "1a", 0.2415, 0.5832, 0.4436], ["O", "1a", 0.2637, 0.0396, 0.9042], ["O", "1a", 0.31, 0.4926, 0.1185], ["O", "1a", 0.39, 0.9784, 0.1852], ["O", "1a", 0.4069, 0.571, 0.7559], ["O", "1a", 0.441, 0.2396, 0.5878], ["O", "1a", 0.4937, 0.1148, 0.3127], ["O", "1a", 0.5184, 0.8875, 0.6628], ["O", "1a", 0.5702, 0.7524, 0.4091], ["O", "1a", 0.5839, 0.439, 0.2436], ["O", "1a", 0.6178, 0.9963, 0.8138], ["O", "1a", 0.6614, 0.5164, 0.891], ["O", "1a", 0.7407, 0.9417, 0.0864], ["O", "1a", 0.752, 0.4052, 0.5746], ["O", "1a", 0.8113, 0.6148, 0.0023], ["O", "1a", 0.8891, 0.6585, 0.52], ["O", "1a", 0.8999, 0.2607, 0.0469], ["O", "1a", 0.9423, 0.0823, 0.7417], ["O", "1a", 0.9762, 0.1845, 0.3915], ["O", "1a", 0.9986, 0.8087, 0.6199]], "relaxed_in": "r²SCAN+U (U = 2.3 eV on Co and 1.4 eV on Ti)", "starting_structure": "a calculated one from the Materials Project"}, "values": {"band_gap_eV": 2.44, "gap_type": "indirect", "valence_top_at": "zone-boundary point k = (0.5, 0.5, 0)", "conduction_bottom_at": "Γ", "least_direct_gap_eV": 2.47, "least_direct_gap_at": "Γ", "sizes_of_the_largest_moments_within_atomic_spheres_μB": {"Co": 2.7}}, "ground_state": {"method": "r²SCAN+U", "program": "dft", "energy_above_hull_meV_per_atom": 22, "band_gap_eV": 1.66, "magnetic_order": "ferrimagnetic", "kind_of_order_is_decided_in_this_method": false}, "notes_on_the_results": {"notes": ["Both edges belong to the majority spin.", "The remaining notes are on the crystal's structure and ground state.", "The crystal's structure is within 0.1 Å of space group R3.", "The crystal's relaxation began in space group R3 with 36 atoms in the primitive cell, and didn't keep that symmetry.", "The magnetic order is undecided, since the lowest states are too close to rank with confidence."]}, "run_times": {"this_property": ["HSE06 single point with band energies (36 atoms, 3×3×3 k-mesh, bands at 7 k-points, spin-polarised): 4.3 min on 32 vCPUs (Intel Xeon)."]}}